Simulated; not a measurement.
{"material": "amorphous Mg₆₁Ta₃₂Ni₇", "nominal_atomic_percent": {"Mg": 61.0, "Ni": 7.0, "Ta": 32.0}, "how_its_cells_were_made": "The learned potential PET-MAD-S 1.6 cooled 6 melts of about 100 atoms (starting temperature 2300 to 2500 K) at 26 to 77 K/ps, with its pressure corrected to DFT's, to 45% of their starting temperature, and then to 300 K in a few ps. VASP, in r²SCAN at one k-point, without spin, then relaxed each glass's atoms and volume at 0 K. So fast a quench leaves more disorder than a real glass has, and the composition may really crystallise or unmix.", "caution": "Some of these results are doubtful; see the notes after them.", "cell": "Number 2 of 6. One cell's values scatter about the glass's.", "atoms_in_the_cell": {"Mg": 61, "Ni": 7, "Ta": 32}, "structure": {"method": "A learned potential's quench, relaxed in r²SCAN by VASP.", "cubic_cell_side_angstrom": 12.656, "positions_angstrom": {"Mg": [[3.35, 1.03, 11.75], [4.46, 7.44, 4.77], [4.04, 11.12, 0.98], [5.9, 1.11, 1.12], [7.27, 6.61, 0.72], [0.69, 2.0, 0.68], [8.42, 4.13, 2.2], [3.6, 9.78, 6.17], [7.55, 12.4, 8.77], [5.25, 4.14, 0.87], [5.75, 2.88, 10.78], [5.59, 4.95, 5.94], [10.28, 11.53, 2.45], [1.79, 6.93, 3.43], [0.83, 3.89, 3.66], [6.89, 2.67, 7.05], [7.08, 5.38, 8.77], [4.44, 1.08, 8.78], [2.22, 4.72, 6.19], [3.89, 2.25, 5.78], [6.26, 2.63, 3.81], [2.74, 3.75, 11.02], [5.69, 11.92, 11.16], [0.73, 10.5, 5.06], [7.51, 7.08, 5.78], [0.53, 11.82, 2.32], [7.64, 9.19, 8.92], [5.07, 6.2, 11.1], [6.11, 0.08, 6.24], [4.92, 10.7, 8.61], [7.68, 11.33, 0.9], [9.02, 1.41, 1.7], [2.18, 4.69, 1.11], [11.19, 3.89, 1.42], [3.2, 1.86, 2.35], [2.97, 9.59, 3.21], [4.23, 12.16, 4.0], [5.24, 7.72, 7.78], [3.79, 4.58, 3.57], [9.29, 8.72, 0.85], [1.28, 0.94, 4.75], [9.52, 6.73, 2.94], [8.12, 4.3, 11.89], [7.47, 12.18, 3.68], [8.09, 1.07, 11.66], [6.48, 9.11, 11.98], [9.15, 10.79, 11.09], [6.69, 9.94, 5.98], [8.61, 7.24, 10.91], [9.23, 9.57, 4.4], [3.68, 9.34, 11.16], [8.59, 2.94, 9.42], [6.42, 9.12, 2.73], [2.87, 6.96, 9.1], [11.94, 8.94, 3.0], [4.06, 7.34, 1.24], [6.4, 5.92, 3.29], [4.14, 4.19, 8.44], [2.66, 12.3, 6.85], [1.56, 7.66, 6.39], [12.33, 6.41, 1.62]], "Ni": [[10.03, 5.86, 0.15], [8.11, 4.53, 4.75], [12.11, 6.61, 4.44], [2.68, 9.44, 8.58], [9.9, 6.51, 5.48], [9.07, 8.96, 6.84], [8.65, 11.8, 5.93]], "Ta": [[11.66, 7.46, 11.73], [11.99, 11.32, 10.15], [1.32, 11.62, 12.16], [10.67, 2.72, 11.56], [2.08, 11.79, 9.54], [10.26, 11.03, 7.72], [11.7, 10.16, 0.1], [1.67, 2.26, 8.0], [10.72, 4.39, 4.27], [9.19, 2.05, 4.71], [10.28, 0.61, 9.8], [9.62, 6.76, 7.99], [1.01, 4.66, 8.93], [9.44, 4.1, 6.84], [12.44, 0.31, 7.8], [11.08, 12.44, 5.24], [0.36, 10.06, 7.86], [12.59, 4.64, 11.53], [0.47, 1.38, 10.49], [12.59, 7.13, 8.9], [9.62, 1.21, 7.25], [1.75, 6.73, 11.75], [11.43, 2.96, 8.72], [0.98, 9.17, 10.59], [11.95, 2.56, 5.98], [10.55, 5.3, 9.99], [12.01, 5.39, 6.74], [11.21, 0.18, 12.55], [1.39, 8.92, 0.7], [11.49, 1.69, 3.27], [10.7, 8.89, 9.42], [11.41, 8.31, 6.31]]}}, "density": {"method": "The volume that VASP's r²SCAN gave after the learned potential's quench.", "known_error": "Against 31 measured amorphous metals it was 3% high on average, and its root-mean-square error in a change was 9%.", "g_per_cm3": 6.29}, "resistivity": {"method": "Calculated by the Kubo–Greenwood formula, in r²SCAN without spin, by our plane-wave PAW DFT code, at 500 eV on a shifted 3×3×3 mesh. The formula's delta function is broadened to a half-width of 0.1 eV at 1/e of its height. The conductivity is averaged over the axes. The structure is VASP's relaxed one, with no thermal motion, so the temperature enters only by the Fermi function. Spin–orbit coupling, localisation beyond the cell, and a real sample's impurities, voids and surfaces are left out.", "known_error": "It narrowly missed our bar on 93 measured amorphous metals with under 40% of Mn, Fe and Co. It was about 10% low on average, and the root-mean-square error of the logarithm was 26% (32% among films), against 53% for one constant. By a split made afterwards, the 71 that are based on transition metals give 21% against 28%, with 83% of clearly different pairs in the right order, where our bar is 85%. All ten that measure over 300 µΩ cm came out at 0.4 to 0.7 of that. Only one of the 93 held nitrogen, and none was a boride or phosphide of an early transition metal.", "at_300_k_microohm_cm": 140.0, "at_other_broadenings_microohm_cm": {"0.05 eV": 156.0, "0.2 eV": 136.0, "0.4 eV": 128.0}, "notes_on_the_results": {"cautions": ["Among the checked alloys that were calculated at 100 to 200 µΩ cm, one constant did as well as this method (22%), so a small difference from another such alloy may not be real."]}}, "density_of_states": {"method": "Our sums over the same levels, in r²SCAN without spin, by our plane-wave PAW DFT code, each broadened by exp(−x²/s²) with s = 0.15 eV, and counting both spins.", "known_error": "It wasn't checked against measurements. A measured Sommerfeld coefficient is larger than the bare one, by the electrons' coupling to vibrations and spins.", "at_the_fermi_level_per_ev_and_atom": 0.53}, "notes_on_the_results": {"caution": ["Some or all of this alloy's cells have partly unmixed, into domains about as wide as a cell. So the values can depend on the cell's size, and needn't be a uniform glass's."]}, "run_times": ["r²SCAN ground state and Kubo–Greenwood sums in our DFT code (100 atoms): 371 s on 16 vCPUs (AMD EPYC)."]}